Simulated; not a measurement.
{"formula": "KCaBeF5", "space_group": "C2/c", "property": "band gap", "method": {"name": "HSE06, without phonons or spin–orbit coupling, but for the values that name the coupling", "program": "dft"}, "notes": ["HSE06's band edges were sought on its k-mesh, at points where the ground state's bands lie at or near their edges, and where its own levels pointed to a narrower gap. So a place that symmetry doesn't fix is usually taken from those bands, and is only rough.", "Coordinates of k are in the reciprocal axes of the conventional cell."], "structure": {"cell": {"a": 7.037, "b": 9.499, "c": 7.9, "beta": 113.31}, "sites": [["K", "4e", 0, 0.3452, 0.25], ["Ca", "4a", 0, 0, 0], ["Be", "4e", 0, 0.6883, 0.25], ["F", "4e", 0, 0.087, 0.25], ["F", "8f", 0.0957, 0.2154, 0.6425], ["F", "8f", 0.1672, 0.4102, 0.8903]], "relaxed_in": "r²SCAN", "starting_structure": "a calculated one from the Alexandria database"}, "values": {"band_gap_eV": 9.11, "gap_type": "indirect, but nearly direct", "valence_top_at": "near k = (0.5, 0.29, −0.14)", "conduction_bottom_at": "Γ", "least_direct_gap_eV": 9.14, "least_direct_gap_at": "Γ", "band_gap_with_spin_orbit_eV": 9.1}, "ground_state": {"method": "r²SCAN", "program": "dft", "energy_above_hull_meV_per_atom": 64, "band_gap_eV": 7.75, "magnetic_order": "none"}, "notes_on_the_results": {"notes": ["The gap with spin–orbit coupling is HSE06's, less the 0.01 eV that the coupling takes from the gap in r²SCAN on this structure."], "on_the_method": {"known_error": "In our tests on 19 halides to which it gave over 6 eV, HSE06 was 2 eV narrower than the measured gap on average."}}, "run_times": {"this_property": ["HSE06 single point with band energies (16 atoms, 24 k-points, bands at 4 k-points): 17 s on 16 vCPUs (Intel Xeon).", "r²SCAN+SOC single point with band energies (16 atoms, 45 k-points, with a search for the band edges over many further k-points): 23 s on 16 vCPUs (Intel Xeon).", "Together these used 11 vCPU-minutes.", "Of these, the runs added for a study of the band edges with spin–orbit coupling (methods run: r²SCAN+SOC) used 6.1 vCPU-minutes.", "A calculation may also rest on runs that weren't added for it."]}}